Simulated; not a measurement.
{"series": "Ne through openings in monolayer 1H-MoTe₂", "what_changes": "the opening", "about": "These values are gathered from the members' own records, and the series may have further members that aren't given here. A pair of members is compared in the methods that have both. The methods disagree on it if two put it in opposite orders, each by more than any stated margin, and it's otherwise too close to tell if one is within that margin. Signs are counted likewise. A percentage is null where the mean size is within the margin. Agreement between methods doesn't show that they're right.", "quantities": [{"quantity": "the lowest unbonded minimum that was found at the opening before any hump of the way through, from above, over the free gas and the empty sheet (negative where it binds), in eV", "methods_and_checks": ["Plane-wave PAW DFT in VASP 6.6.1, on a neutral, free-standing sheet. r²SCAN+rVV10 (in TaS₂ and NbS₂, rev-vdW-DF2) relaxed the minima and paths, which the learned potential PET-MAD-S 1.6 proposed, and the other functionals are single points at its structures. Energies are static, with no zero-point terms. This kind missed four of its five marks against measurements, in r²SCAN+rVV10, one of them only for want of two rates. The barriers out of bilayer silica's cage for Ar, Kr and Xe are 1% under, 11% over and 22% over those that we infer from release temperatures on Ru (Zhong et al., Adv. Funct. Mater. 29, 1806583), so their rise from Ar to Xe is 57% too steep. Ten wells on graphene are 19% deeper in all than values scaled from graphite's, and neon's twice as deep. Three wells' heights are within 4%. Of twelve measured limits on rates through perfect sheets, ten are met, and for two we have no rate. We found no measured barrier for a known vacancy, boundary or hole, so those are unchecked. The search can miss a lower path or minimum. Eight random cases were searched again, harder and from another seed: seven gave the same within 2 meV, and one a top 16% higher. In cells 1.8 times as large, three cases on graphene and h-BN had tops and wells within 7%. The other functionals are at the main one's lattice constant, so part of their spread is strain. In graphene and h-BN, RPBE gains about 0.8 eV for each Å by which the sheet's bonds lengthen in all, which can be most of a low barrier, and rev-vdW-DF2 a third of that. On the chalcogenides that turns the relaxations' noise into up to 0.01 eV, or all of helium's well. "], "members": [{"member": "no defect", "r²SCAN+rVV10": -0.049, "HSE06+D3(BJ)": -0.037, "rev-vdW-DF2": -0.038, "RPBE+D3(0)": -0.046}, {"member": "one Te vacancy in the upper face", "r²SCAN+rVV10": -0.088, "HSE06+D3(BJ)": -0.058, "rev-vdW-DF2": -0.054, "RPBE+D3(0)": -0.06}], "agreement": {"margin": 0.02, "all methods": {"on_each_member's_sign": {"agree": 2, "disagree": 0}, "on_each_pair's_order": {"agree": 0, "disagree": 0, "too_close_to_tell": 1}}, "HSE06+D3(BJ) against r²SCAN+rVV10": {"on_each_member's_sign": {"agree": 2, "disagree": 0}, "on_each_pair's_order": {"agree": 1, "disagree": 0}, "mean_difference": 0.021, "mean_absolute_difference_as_percent_of_the_mean_size": 30.7, "mean_absolute_difference_in_changes_between_members_as_percent_of_their_mean_size": 46.2}, "rev-vdW-DF2 against r²SCAN+rVV10": {"on_each_member's_sign": {"agree": 2, "disagree": 0}, "on_each_pair's_order": {"agree": 0, "disagree": 0, "too_close_to_tell": 1}, "mean_difference": 0.0225, "mean_absolute_difference_as_percent_of_the_mean_size": 32.8, "mean_absolute_difference_in_changes_between_members_as_percent_of_their_mean_size": 59.0}, "RPBE+D3(0) against r²SCAN+rVV10": {"on_each_member's_sign": {"agree": 2, "disagree": 0}, "on_each_pair's_order": {"agree": 0, "disagree": 0, "too_close_to_tell": 1}, "mean_difference": 0.0155, "mean_absolute_difference_as_percent_of_the_mean_size": 22.6, "mean_absolute_difference_in_changes_between_members_as_percent_of_their_mean_size": 64.1}}}]}